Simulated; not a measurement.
{"series": "Crystals of M2(hmds)2(Me)2(NH2)2 (hmds is C[Si](C)(C)[N-][Si](C)(C)C; Me is [CH3-]; NH2 is [NH2-])", "what_changes": "the metal M, or the crystal's form", "about": "These values are gathered from the members' own records, and the series may have further members that aren't given here. A pair of members is compared in the methods that have both. The methods disagree on it if two put it in opposite orders, each by more than any stated margin, and it's otherwise too close to tell if one is within that margin. Signs are counted likewise. A percentage is null where the mean size is within the margin. Agreement between methods doesn't show that they're right.", "quantities": [{"quantity": "the static energy of sublimation, in kJ/mol", "methods_and_checks": ["Plane-wave PAW DFT in VASP 6.6.1, at 520 eV, without spin–orbit coupling. rev-vdW-DF2 relaxed the crystal, with its cell and in its starting symmetry unless a mode at Γ proved clearly unstable, and the free molecule. r²SCAN-D4, r²SCAN+rVV10 and, in all but the dearest crystals, PBE0-D4 are single points on those structures. The compound is taken to stay this crystal and to evaporate whole: melting, other crystal forms, the loss of a ligand and decomposition weren't calculated, so a value doesn't show that it can be sublimed. In a check against measurements, rev-vdW-DF2 met our marks for enthalpies and temperatures, but missed our mark for changes between like compounds. They're mostly halides, carbonyls, cyclopentadienyls and β-diketonates, with no amide or alkoxide. Some vibrations, single points and gases' shapes were redone after its first scores. On 69 measured crystals the enthalpy's mean error was 13% in rev-vdW-DF2, 13% in r²SCAN-D4, 19% in r²SCAN+rVV10 and 11% in PBE0-D4, with biases of +8%, +3%, +17% and +3%. Part of that is the measurements', as two of one compound differ by 13% on average, in the 39 that have several. In rev-vdW-DF2 the change between 92 like pairs was off by 14 kJ/mol (81% of its mean size), with the right sign in 40 of the 53 changes of 10 kJ/mol or more. On 29, the kelvins at which a measured pressure is reached were off by 8%, 12%, 8% and 12%, in that order of methods, and the pressures by a mean 1.0, 1.6, 1.0 and 1.7 powers of ten. For the 16 metal-organics, hypothetical packings included, log10 of the calculated pressure over the measured one averaged +1.2, +1.9, +0.1 and +2.4, and 9 M(acac)3's entropies of sublimation were 12 to 20% too high, which r²SCAN+rVV10's high enthalpies offset. Hypothetical packings were off by 24% in 25 enthalpies and 15% in 6 temperatures, in rev-vdW-DF2. The worst temperature, ZrBr4's, was off by -44%."], "members": [{"member": "Al2(hmds)2(Me)2(NH2)2 in P2_1/c, hypothetical, packed as its analogue in COD 4111422", "note": "Free Al2(hmds)2(Me)2(NH2)2 has 1 mode under 15 cm⁻¹ in size. Unless it's only a group's turning, such a mode swings too far in the harmonic model, and each may overstate the pressure two to four times.", "rev-vdW-DF2": 158.2, "r²SCAN-D4": 140.8, "r²SCAN+rVV10": 156.9, "PBE0-D4": 136.5}, {"member": "Ga2(hmds)2(Me)2(NH2)2 in P2_1/c, COD 4111422", "rev-vdW-DF2": 154.6, "r²SCAN-D4": 142.3, "r²SCAN+rVV10": 155.5, "PBE0-D4": 141.1}], "agreement": {"margin": 2.0, "all methods": {"on_each_member's_sign": {"agree": 2, "disagree": 0}, "on_each_pair's_order": {"agree": 0, "disagree": 1}}, "r²SCAN-D4 against rev-vdW-DF2": {"on_each_member's_sign": {"agree": 2, "disagree": 0}, "on_each_pair's_order": {"agree": 0, "disagree": 0, "too_close_to_tell": 1}, "mean_difference": -14.8, "mean_absolute_difference_as_percent_of_the_mean_size": 9.5, "mean_absolute_difference_in_changes_between_members_as_percent_of_their_mean_size": 141.7}, "r²SCAN+rVV10 against rev-vdW-DF2": {"on_each_member's_sign": {"agree": 2, "disagree": 0}, "on_each_pair's_order": {"agree": 0, "disagree": 0, "too_close_to_tell": 1}, "mean_difference": -0.2, "mean_absolute_difference_as_percent_of_the_mean_size": 0.7, "mean_absolute_difference_in_changes_between_members_as_percent_of_their_mean_size": 61.1}, "PBE0-D4 against rev-vdW-DF2": {"on_each_member's_sign": {"agree": 2, "disagree": 0}, "on_each_pair's_order": {"agree": 0, "disagree": 1}, "mean_difference": -17.6, "mean_absolute_difference_as_percent_of_the_mean_size": 11.3, "mean_absolute_difference_in_changes_between_members_as_percent_of_their_mean_size": 227.8}}}]}